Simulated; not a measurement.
{"formula": "ZnBeS2", "space_group": "I-42d", "property": "large polarons", "method": {"name": "r²SCAN, by Fröhlich's model and Feynman's solution of it, from the band masses, the Born charges and the vibrations at Γ", "program": "dft", "known_error": "In our tests on six simple semiconductors and halides, the electrons' coupling lay within 20% of the value that follows from measurements in five (listed by Devreese, arXiv:cond-mat/0004497) and was half of it in CuCl (whose measured phonon we took from memory), and holes, edges of d or f bands and compounds of Pb, Bi or Po weren't tested."}, "notes": ["Masses are in electron masses, at the polar phonons' energy from each band edge, and α is the Fröhlich coupling. The model leaves out short-range forces, which can trap a carrier whatever its α.", "The remaining notes are on the crystal's structure and ground state.", "The gap in r²SCAN is typically 20 to 30% too narrow, by our tests."], "structure": {"cell": {"a": 5.152, "c": 10.127}, "sites": [["Zn", "4a", 0, 0, 0], ["Be", "4b", 0, 0, 0.5], ["S", "8d", 0.284, 0.25, 0.125]], "relaxed_in": "r²SCAN", "starting_structure": "a calculated one from the Alexandria database"}, "values": {"electron_frohlich_coupling": 0.706, "electron_polaron_binding_meV": 38, "electron_polaron_mass_m_e": 0.46, "hole_frohlich_coupling": 1.05, "hole_polaron_binding_meV": 57, "hole_polaron_mass_m_e": 0.99, "mean_longitudinal_polar_phonon_meV": 53}, "ground_state": {"method": "r²SCAN", "program": "dft", "energy_above_hull_meV_per_atom": 13, "magnetic_order": "none"}, "notes_on_the_results": {"notes": ["ε∞ is 5.23 and ε₀ is 8.02, and 1/ε∞ − 1/ε₀, as a mean over directions, is 0.0665. The longitudinal polar modes that screen most lie between 27 and 74 meV.", "Electrons, at Γ: the conductivity mass is 0.40, and α uses ⟨√m⟩² = 0.42. Summed over the polar modes, α is 0.71, and with a mean phonon of 53 meV the length √(ħ/2mω) is 13.1 Å. The polaron is bound by 37.9 meV, and its mass is 0.46.", "Holes, at Γ: the conductivity mass is 0.81, and α uses ⟨√m⟩² = 0.93, over 3 bands. Summed over the polar modes, α is 1.05, and with a mean phonon of 53 meV the length √(ħ/2mω) is 8.8 Å. The polaron is bound by 56.5 meV, and its mass is 0.99. By direction and band, the masses run from about 0.22 to 2.7 or more, so one mass stands for them only roughly. The band is no ellipsoid, and by a rough estimate its warping could change the polaron's mass by a tenth to a fifth.", "Each band within 0.12 eV of an edge is calculated out to 0.4 Å⁻¹ from it, and interpolated smoothly between the calculated directions. The conductivity mass is from the carriers' mean squared speed in those bands, by Boltzmann's weights. Their kT is set to two fifths of the phonons' energy, so that a parabolic band's current would be carried at that energy.", "For the coupling and the range of masses, a band is taken as a parabola in each direction, which understates α and the polaron's mass where it flattens further out. Where it doesn't reach the phonons' energy, the parabola is fitted where it comes nearest to that, and is rough. In the coupling, a split-off band counts by its Boltzmann factor at 300 K, or is left out if it's over 0.04 eV away and flat in some direction. A polaron's mass is the conductivity mass times the factor that Feynman's whole solution gives for the ellipsoid that best fits its band."]}, "run_times": {"this_property": ["r²SCAN DFPT Γ-point phonons, permittivity and Born charges with their ground state (8 atoms, 75 k-points, 75-point k-mesh for the density and further k-points of its own for the field's response): 38 s on 4 vCPUs (AMD EPYC).", "r²SCAN single point with band energies, 2 runs (8 atoms, 75 k-points): 5 s (bands at 3 k-points) and 8 s (bands at 49 k-points) on 4 vCPUs.", "Together these used 3.4 vCPU-minutes."]}}